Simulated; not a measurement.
{"formula": "Ce2PuTaN5", "space_group": "Cmc2_1", "property": "band gap", "method": {"name": "HSE06, without phonons or spin–orbit coupling", "program": "dft", "known_error": "We have no test on such magnets, and in our tests on four magnetic dioxides of actinides HSE06 missed the measured gap by 0.3 eV on average."}, "notes": ["The least direct gap is taken within one spin.", "HSE06 with spin–orbit coupling isn't set up here for magnets.", "Spin–orbit coupling, which is left out, splits a partly filled f shell, and may change this gap markedly.", "Coordinates of k are in the reciprocal axes of the conventional cell.", "The remaining notes are on the crystal's structure and ground state.", "r²SCAN leaves the 4f electron of trivalent Ce at the Fermi level, which can make an insulator a metal. A partly filled 4f shell has several states in r²SCAN, and a calculation can end in one that is up to 0.1 eV per atom above the lowest.", "A partly filled 5f shell has several states in r²SCAN, and a calculation can end in one that is up to 0.1 eV per atom above the lowest, with another gap and another ranking of the magnetic orders. In our tests, r²SCAN's volumes for metals with moments on plutonium ran from 6% too small to 10% too large.", "The ground state's moments on plutonium are the spins alone, without the orbital moments that spin–orbit coupling brings. The real moments on plutonium, and their order, may be quite different, and in many such metals they vanish.", "DFT can miss strong correlation in the 5f bands of plutonium, so the real states at the Fermi level may be quite different.", "r²SCAN can give a metal moments that are too large, or that the real one lacks, and can choose the wrong order."], "caution": "The crystal's structure or ground state is in some doubt; see the notes after the results.", "values": {"band_gap_eV": 0.79, "gap_type": "indirect", "valence_top_at": "zone-boundary point k = (0.5, 0.5, 0)", "conduction_bottom_at": "zone-boundary point k = (0, 1, 0)", "least_direct_gap_eV": 0.94, "least_direct_gap_at": "zone-boundary point k = (0, 1, 0)", "band_gap_with_spin_orbit_eV": null}, "structure": {"cell": {"a": 3.533, "b": 14.049, "c": 10.572}, "sites": [["Ce", "4a", 0, 0.1071, 0], ["Ce", "4a", 0, 0.1432, 0.4046], ["Pu", "4a", 0, 0.2137, 0.6841], ["Ta", "4a", 0, 0.4811, 0.2296], ["N", "4a", 0, 0.0481, 0.6475], ["N", "4a", 0, 0.2759, 0.0312], ["N", "4a", 0, 0.3258, 0.3109], ["N", "4a", 0, 0.3815, 0.6821], ["N", "4a", 0, 0.4877, 0.908]], "relaxed_in": "r²SCAN", "starting_structure": "a calculated one from the Alexandria database"}, "ground_state": {"method": "r²SCAN", "program": "dft", "energy_above_hull_meV_per_atom": 70, "band_gap_eV": 0.0, "band_gap_with_spin_orbit_eV": 0.0, "magnetic_order": "ferromagnetic", "kind_of_order_is_decided_in_this_method": false}, "notes_on_the_results": {"notes": ["Both edges belong to the majority spin.", "The structure was relaxed as a metal's, since r²SCAN leaves it no gap.", "The remaining notes are on the crystal's structure and ground state.", "The magnetic order is undecided, since the lowest states are too close to rank with confidence."]}, "run_times": {"this_property": ["HSE06 single point with band energies, 2 runs (18 atoms, 81 k-points, spin-polarised): 2.4 h (bands at 5 k-points) and 2.9 h (bands at 11 k-points) on 16 vCPUs (Intel Xeon).", "HSE06 single point with band energies (18 atoms, 81 k-points, bands at 11 k-points, spin-polarised): 37 min on 32 vCPUs (Intel Xeon).", "PBEsol+U single point, 2 runs (18 atoms, 10 k-points, spin-polarised): 2.3 to 6.4 min each on 4 vCPUs (Intel Xeon).", "PBEsol+U search for the lowest filling of the orbitals (18 atoms, 10 k-points, spin-polarised, light settings): 21 min on 4 vCPUs (Intel Xeon).", "Together these used 106 vCPU-hours."]}}